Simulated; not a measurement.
{"formula": "YAt2Br", "space_group": "C2/m", "property": "refractive index and optical absorption", "method": {"name": "r²SCAN+rVV10 by independent particles, moved to HSE06's gap, without excitons, local fields, phonons or spin–orbit coupling", "program": "dft", "known_error": "In our tests on 54 crystals with direct gaps over 1.2 eV, it missed the refractive index measured below the gap by 3% on average, while Abbe numbers were about a quarter too high, and absorption near the edge was often only half the measured."}, "notes": ["Local fields would lower the index and the absorption most for light polarised perpendicular to its layers. In our tests on four layered semiconductors, that index less the one within the layers was 0.2 to 0.6 too high, so a large birefringence may be half the real one, and a small one many times too small or of the wrong sign. If p, d or f levels of At form a band edge, spin–orbit coupling mixes them, which can brighten a weak or forbidden transition, though not one that parity forbids, and can shrink the spread between polarisations.", "The onsets rest on HSE06's gap, which is too narrow in such halides, and leave out excitons, which lower a real edge and so take back part of that error. In our tests on five, that gap lay from 1.5 eV under the measured edge of absorption to 0.3 above it.", "Coordinates of k are in the reciprocal axes of the conventional cell.", "The remaining notes are on the crystal's structure and ground state.", "Nearly all the compounds of At from which the hull is built are copies of like elements' compounds, so a missing competing phase is likelier than usual.", "Spin–orbit coupling, left out unless a result names it, is strong in At. In our r²SCAN tests it raised four astatides' formation energies by 0.2 eV per At atom, lowered KAtF₄'s by as much, and narrowed the astatides' gaps by up to 0.9 eV.", "The gap in r²SCAN+rVV10 is typically 20 to 30% too narrow, by our tests.", "With spin–orbit coupling a gap in r²SCAN+rVV10 is usually too narrow, so it needn't be nearer the real one than the gap without."], "caution": "Some of these results are doubtful; see the notes after them.", "values": {"refractive_index_at_long_wavelengths": 2.11, "electronic_permittivity": 4.44, "refractive_index_at_589_nm": 2.21, "refractive_index_at_589_nm_by_polarisation": {"at 46° from c": 2.16, "along b": 2.19, "at 27° from a": 2.28}, "birefringence_at_long_wavelengths": 0.098, "birefringence_at_589_nm": 0.127, "abbe_number": 14, "onset_of_direct_absorption_at_1_per_μm_eV": 3.5, "onset_above_band_gap_eV": 0.4, "onset_of_direct_absorption_at_10_per_μm_eV": 3.8, "direct_absorption_at_589_nm_per_μm": 0, "efficiency_of_an_ideal_solar_cell_0.5_μm_thick_by_direct_absorption_percent": 1.3}, "structure": {"cell": {"a": 7.586, "b": 12.723, "c": 7.482, "beta": 108.75}, "sites": [["Y", "4g", 0, 0.1619, 0], ["At", "8j", 0.249, 0.3334, 0.2575], ["Br", "4i", 0.21, 0, 0.2249]], "relaxed_in": "r²SCAN+rVV10", "starting_structure": "a guess, made by putting other elements into another crystal's structure, with its cell estimated from like compounds, by learned potentials and a fit to DFT's volumes"}, "ground_state": {"method": "r²SCAN+rVV10", "program": "dft", "energy_above_hull_meV_per_atom": 15, "magnetic_order": "none"}, "notes_on_the_results": {"notes": ["Every transition is moved up by 0.54 eV, which makes the least direct gap 3.15 eV, as in HSE06. The band gap in HSE06 is 3.10 eV, and without phonons nothing is absorbed between the two.", "The transition across r²SCAN+rVV10's least direct gap, at the zone-boundary point k = (0, 1, 0), is forbidden or nearly so: its Kane energy 2|p|²/m is under 0.01 eV. The first transition at that point whose mean Kane energy is 1 eV or more lies 1.06 eV higher.", "Direct absorption that is under 1 per μm, but can still matter in a thick piece, begins at the least direct gap of 3.15 eV.", "Some polarisation reaches 1 per μm at 3.49 eV, and at 3.66 eV all of them do, a spread of 0.17 eV. The first polarisation lies at 34° from c and the last along b, 90° apart.", "Up to 10 eV, the mean ε₂, smoothed by 0.1 eV, has peaks of 4.5 at 4.3 eV, 5.8 at 6.7 eV and 5.5 at 7.8 eV.", "Sunlight (AM1.5G) offers 1.3 mA/cm² above the band gap of 3.10 eV, of which a film 500 nm thick on a mirror, with no reflection at its front, absorbs 0.5 by direct transitions. With only the radiative loss of a perfect absorber with that gap, a film's efficiency would be 1.3%.", "Spin–orbit coupling, which is left out, narrows the least direct gap by 0.56 eV, and may move the onsets by as much. The Abbe number would be lower, with the edge so near to blue light. A solar cell's efficiency could be far from this one."]}, "run_times": {"this_property": ["HSE06 single point with band energies (8 atoms, 3×3×3 k-mesh, bands at 6 k-points): 13 s on 16 vCPUs (AMD EPYC).", "r²SCAN+rVV10 single point with independent-particle optics, 2 runs (8 atoms, 60 k-points): 64 s (1 k-point for the optics, 33 empty bands) and 26 min (67 empty bands, k·p interpolation between the k-points) on 4 vCPUs (Intel Xeon).", "Together these used 1.9 vCPU-hours."]}}